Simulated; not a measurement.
{"subject": "A step of wet etching: the Si–Si bond of SiH–Si at a corner of a ten-atom cage cut from silicon and capped with H, as on a (111) face, attacked in water by F⁻ with NH₄⁺, with 3 further water molecules", "context": "The cluster is a free molecule that stands for one site of silicon, with no lattice to hold it. The etchant is met in ammonium fluoride. Clusters and etchants are crossed systematically, so this needn't be a workable etch, and one step's rate isn't a film's etch rate.", "cluster_smiles": "[SiH2]1[SiH]2[SiH2][SiH]3[SiH2][SiH]1[SiH2][SiH:1]([SiH2]2)[SiH2:2]3", "etchant_smiles": "[F-:3].[NH4+]", "numbered_atoms": "1 is the centre, 2 leaves it, and 3 or an atom like it attacks. Protons on N, O, S and halogens are free to move, so the names are of the starting forms.", "total_charge": 0, "method": {"search": "A learned potential (OrbMol-v2), with a correction for the solvent that we fitted to DFT, searched at random for the complexes, intermediates and saddles, with protons passing directly or by way of the other molecules. It kept only paths on which the named etchant breaks the named bond, though a water may bind the centre too, and which leave the cluster's other bonds whole. So an attack by another of the molecules, on another bond or on a capping group may be faster. Most of that search ran on a quicker network that we taught to copy the potential, which then refined the lowest. All structures are closed shells, so no path by way of radicals, or of the solid's own electrons and holes, was searched.", "structures_and_vibrations": "B3LYP-D4 in PySCF, in a C-PCM continuum of water with SMD's radii (but at least 2 Å for metals), then converged the lowest candidates, followed each saddle downhill to both its ends by relaxations in short steps, and gave the vibrations, by differences of its forces. Its basis is def2-SVP on H to F, and def2-TZVP on heavier atoms without the main groups' f functions, with diffuse functions on N, chalcogens and halogens. Every structure, vibration and energy here is from DFT or beyond. ", "energies": "Final energies are single points by PySCF, in the def2-TZVPD basis with density fitting, in SMD's continuum of water at 25 °C, with SMD18's radii for Br and I and at least 2 Å for each metal. Elements past Kr have def2's scalar-relativistic core potentials, and there is no other relativity, no spin–orbit coupling and no counterpoise correction. The second continuum is C-PCM, with 1.2 times the van der Waals radii (1.32 Å for H, and at least 2.4 Å for metals) and no surface tensions. The values in a vacuum are on the same structures. There most ions with two or more negative charges don't bind their last electrons, which only the basis holds in. CCSD(T) is a composite estimate of its basis limit in a vacuum, with ωB97M-V's solvation energy added: Hartree–Fock in quadruple zeta, MP2's correlation extrapolated from triple and quadruple zeta (both by PySCF), and Psi4's DLPNO-CCSD(T) less its local MP2 in triple zeta, with its normal cut-offs, but for a tight one on pairs and looser ones on triples. The bases are jun-cc-pV(n+d)Z for H, B to F and Al to Cl, cc-pwCVnZ for the d block, and aug-cc-pwCVnZ less its highest diffuse shell for the heavier p block, with core potentials from Cu on. The d block's outer cores and the heavier p block's d shells are correlated, and other cores are frozen. On 14 small reactions of ours, the local approximation was 0.014 eV (0.6% of their mean size) from canonical CCSD(T) on average, and at most 0.04 eV (3%), and bound every complex a little too weakly.", "charges_and_bond_orders": "Charges, Wiberg's bond orders (both in intrinsic atomic orbitals) and frontier levels are ωB97M-V's in SMD. Atoms are numbered by their lines in that point's own structure, and angles are in degrees.", "free_energies": "A free energy adds to each method's energy the zero-point and thermal terms of a rigid rotor and harmonic oscillator, with Grimme's free-rotor entropy for soft modes, at 1 mol/L. Each state is the lowest arrangement that was found for it, with no symmetry number or entropy of conformers, so values are for one bond. Changes of conformer and of hydrogen bonds, the moves of protons away from an intermediate's centre or within the reactants' and products' complexes, and a metal's uptake of water are all taken to be fast.", "barriers_and_rates": "The barrier is the largest rise in free energy along the path, from the separate reactants, their complex, or any intermediate that is reached before that rise's top. B3LYP-D4, with estimated thermal terms, judges which minima off the path are so reached. But where such a minimum seemed deep enough to raise the barrier, and its way in lay within about 30 kJ/mol of that top, ωB97M-V at 25 °C settles it for all methods. Every method's barrier is along the path that is lowest by ωB97M-V, which needn't be its own lowest. Rates are Eyring's, with no tunnelling or recrossing. The continuum is that of pure water at 25 °C at every temperature, which is a rough stand-in for a hot or concentrated bath, and its own entropy is counted in the energy. Bringing molecules together costs a gas's entropy here, so a barrier from the separate reactants probably grows too fast with temperature, by roughly 15 kJ/mol in 100 K, and these rates give no reliable activation energy."}, "known_errors": "These calculations missed their check against measurements, in every method. On 31 measured rates of molecules in water, ωB97M-V's barriers are 13 kJ/mol (17%) off on average, which is over a hundredfold in rate. It orders 49 of 53 clearly different pairs of molecules' rates rightly, but its differences are about as far off as the measured ones are large. Against 19 etch rates of Si, Ge and their compounds, each taken as one site's barrier, it's 27 kJ/mol (30%) off, and orders only 16 of 21 clear pairs rightly, so it doesn't predict selectivities. Its 22 activation energies are 30 kJ/mol (51%) too low on average. No molecule tested an oxidation, fluoride's attack on Si, or any bond of Si or Ge but Si–O, and nothing tested HfO₂, ZrO₂, a low-k film or any III–V compound but AlN. For Si–Si and Si–H bonds, ωB97M-V's barriers are 4 kJ/mol (5%) off on average against five etch rates of silicon, in baths with no oxidant. In our own tests, three new searches in place of the one, with an earlier and less thorough way of following them up, moved 102 barriers by 4 kJ/mol (6%) on average, 13 of them by over 10, and by at most 26. Converging and vibrating the structures again in a triple-zeta basis on every atom moved 21 smaller cases' barriers by 1.2 kJ/mol (1.4%) on average, and by at most 4. The forces leave out the grid's response. Adding it, on a finer grid, moved 34 structures' free energies by 0.3 kJ/mol on average (0.4% of a typical barrier), and by at most 3.", "separate_reactants": {"about": "The zero of every level is the cluster alone at 1 mol/L, and the etchant together with its waters at 1 mol/L, each in the continuum. That leaves out the coming together of F⁻ and NH₄⁺ from a dilute bath, whose free energy is −6 kJ/mol by ωB97M-V at 1 mol/L, from three waters round each. The etchant's waters are arranged as in a further search, for forms with fewer hydrogen bonds, whose softer vibrations lower the free energy. ", "cluster": {"centre": "Si8", "centre's_charge": 0.03, "centre's_neighbours": [{"atoms": "Si8–Si10", "group": "SiH₂(Si), which leaves", "length_ang": 2.347, "bond_order": 0.99, "charge": 0.24}, {"atoms": "Si8–Si7", "group": "SiH₂(Si)", "length_ang": 2.347, "bond_order": 0.99, "charge": 0.24, "angle_from_the_leaving_atom": 109}, {"atoms": "Si8–Si9", "group": "SiH₂(Si)", "length_ang": 2.347, "bond_order": 0.99, "charge": 0.24, "angle_from_the_leaving_atom": 109}, {"atoms": "Si8–H22", "group": "H", "length_ang": 1.492, "bond_order": 0.96, "charge": -0.08, "angle_from_the_leaving_atom": 110}], "highest_filled_eV": -9.508, "lowest_empty_eV": 0.382}, "etchant_with_its_waters": {"molecules": "F⁻ + NH₄⁺ + 3 H₂O", "highest_filled_eV": -11.274, "imaginary_modes_counted_as_real_per_cm": ["50i", "33i", "23i", "15i"]}}, "mechanism": "direct: no adduct of the new group was found to lie on the path", "lowest_path_found": [{"point": "the reactants' complex", "molecules": "Si₁₀H₁₆ + F⁻ + NH₄⁺ + 3 H₂O", "free_energy_at_25_C_kJ_per_mol": {"ωB97M-V": 39.3, "PBE0-D3(BJ)": 34.0, "r²SCAN-D4": 38.5, "LC-ωPBE-D3(BJ)": 37.3, "ωB97M-V in C-PCM": 43.7}, "energy_without_thermal_terms_by_ωB97M-V_kJ_per_mol": -30.7, "centre": "Si8", "centre's_charge": 0.03, "centre's_neighbours": [{"atoms": "Si8–Si10", "group": "SiH₂(Si), which leaves", "length_ang": 2.346, "bond_order": 0.99, "charge": 0.24}, {"atoms": "Si8–Si7", "group": "SiH₂(Si)", "length_ang": 2.346, "bond_order": 0.99, "charge": 0.23, "angle_from_the_leaving_atom": 108}, {"atoms": "Si8–Si9", "group": "SiH₂(Si)", "length_ang": 2.347, "bond_order": 0.99, "charge": 0.24, "angle_from_the_leaving_atom": 110}, {"atoms": "Si8–H27", "group": "H", "length_ang": 1.492, "bond_order": 0.96, "charge": -0.08, "angle_from_the_leaving_atom": 110}]}, {"point": "held point 1", "what": "No lower saddle was found for this part, in which Si8–F11 forms and Si8–Si10 breaks. In its place this is the structure relaxed with Si8–Si10 held apart, from which DFT falls to the bonded side when it's let go.", "force_left_on_that_bond_eV_per_ang": 0.03, "free_energy_at_25_C_kJ_per_mol": {"ωB97M-V": 122.1, "PBE0-D3(BJ)": 131.4, "r²SCAN-D4": 130.7, "LC-ωPBE-D3(BJ)": 151.3, "ωB97M-V in C-PCM": 117.1}, "energy_without_thermal_terms_by_ωB97M-V_kJ_per_mol": 52.3, "centre": "Si8", "centre's_charge": 0.71, "centre's_neighbours": [{"atoms": "Si8–Si10", "group": "SiH₂(Si), which leaves", "length_ang": 3.819, "bond_order": 0.04, "charge": -0.34}, {"atoms": "Si8–Si7", "group": "SiH₂(Si)", "length_ang": 2.351, "bond_order": 0.97, "charge": 0.19, "angle_from_the_leaving_atom": 71}, {"atoms": "Si8–Si9", "group": "SiH₂(Si)", "length_ang": 2.352, "bond_order": 0.97, "charge": 0.2, "angle_from_the_leaving_atom": 73}, {"atoms": "Si8–F11", "group": "F", "length_ang": 1.667, "bond_order": 0.57, "charge": -0.57, "hydrogen_bonds_accepted": 1, "angle_from_the_leaving_atom": 82}, {"atoms": "Si8–H27", "group": "H", "length_ang": 1.496, "bond_order": 0.9, "charge": -0.15, "angle_from_the_leaving_atom": 176}]}, {"point": "intermediate 1", "what": "an intermediate with the bond broken and a new group on the centre", "molecules": "Si₁₀H₁₆F⁻ + NH₄⁺ + 3 H₂O", "free_energy_at_25_C_kJ_per_mol": {"ωB97M-V": 103.9, "PBE0-D3(BJ)": 110.3, "r²SCAN-D4": 113.2, "LC-ωPBE-D3(BJ)": 130.8, "ωB97M-V in C-PCM": 100.6}, "energy_without_thermal_terms_by_ωB97M-V_kJ_per_mol": 31.3, "centre": "Si8", "centre's_charge": 0.71, "centre's_neighbours": [{"atoms": "Si8–Si10", "group": "SiH₂(Si), which leaves", "length_ang": 3.637, "bond_order": 0.05, "charge": -0.24}, {"atoms": "Si8–Si7", "group": "SiH₂(Si)", "length_ang": 2.355, "bond_order": 0.96, "charge": 0.2, "angle_from_the_leaving_atom": 83}, {"atoms": "Si8–Si9", "group": "SiH₂(Si)", "length_ang": 2.355, "bond_order": 0.96, "charge": 0.19, "angle_from_the_leaving_atom": 79}, {"atoms": "Si8–F11", "group": "F", "length_ang": 1.672, "bond_order": 0.55, "charge": -0.62, "hydrogen_bonds_accepted": 0, "angle_from_the_leaving_atom": 170}, {"atoms": "Si8–H27", "group": "H", "length_ang": 1.487, "bond_order": 0.92, "charge": -0.14, "angle_from_the_leaving_atom": 68}]}, {"point": "saddle 1", "what": "Between the two ends of its descents, Si8–O15 forms and H40 moves from O15 to Si10.", "unstable_mode_per_cm": "851i", "that_mode_mostly_changes": ["O15–H40", "Si10–H40"], "free_energy_at_25_C_kJ_per_mol": {"ωB97M-V": 121.8, "PBE0-D3(BJ)": 131.0, "r²SCAN-D4": 121.9, "LC-ωPBE-D3(BJ)": 143.4, "ωB97M-V in C-PCM": 117.2}, "energy_without_thermal_terms_by_ωB97M-V_kJ_per_mol": 57.4, "centre": "Si8", "centre's_charge": 0.75, "centre's_neighbours": [{"atoms": "Si8–Si10", "group": "SiH₂(Si), which leaves", "length_ang": 4.327, "bond_order": 0, "charge": -0.1}, {"atoms": "Si8–Si7", "group": "SiH₂(Si)", "length_ang": 2.35, "bond_order": 0.95, "charge": 0.19, "angle_from_the_leaving_atom": 71}, {"atoms": "Si8–Si9", "group": "SiH₂(Si)", "length_ang": 2.353, "bond_order": 0.95, "charge": 0.19, "angle_from_the_leaving_atom": 72}, {"atoms": "Si8–F11", "group": "F", "length_ang": 1.754, "bond_order": 0.43, "charge": -0.67, "hydrogen_bonds_accepted": 0, "angle_from_the_leaving_atom": 141}, {"atoms": "Si8–O15", "group": "OH₂", "length_ang": 2.036, "bond_order": 0.34, "charge": -0.75, "hydrogen_bonds_accepted": 1, "angle_from_the_leaving_atom": 41}, {"atoms": "Si8–H27", "group": "H", "length_ang": 1.485, "bond_order": 0.91, "charge": -0.15, "angle_from_the_leaving_atom": 125}], "other_changing_bonds": [{"atoms": "Si10–H40", "length_ang": 1.868, "bond_order": 0.51}, {"atoms": "O15–H40", "length_ang": 1.217, "bond_order": 0.42}]}, {"point": "the products' complex", "molecules": "Si₁₀H₁₈OF⁻ + NH₄⁺ + 2 H₂O", "free_energy_at_25_C_kJ_per_mol": {"ωB97M-V": 9.8, "PBE0-D3(BJ)": 38.2, "r²SCAN-D4": 22.2, "LC-ωPBE-D3(BJ)": 34.1, "ωB97M-V in C-PCM": 0.5}, "energy_without_thermal_terms_by_ωB97M-V_kJ_per_mol": -58.4, "centre": "Si8", "centre's_charge": 0.8, "centre's_neighbours": [{"atoms": "Si8–Si10", "group": "SiH₃(Si), which leaves", "length_ang": 7.235, "bond_order": 0, "charge": 0.4}, {"atoms": "Si8–Si7", "group": "SiH₂(Si)", "length_ang": 2.36, "bond_order": 0.93, "charge": 0.17}, {"atoms": "Si8–Si9", "group": "SiH₂(Si)", "length_ang": 2.354, "bond_order": 0.94, "charge": 0.18}, {"atoms": "Si8–F11", "group": "F", "length_ang": 1.807, "bond_order": 0.39, "charge": -0.68, "hydrogen_bonds_accepted": 0}, {"atoms": "Si8–O13", "group": "OH", "length_ang": 1.857, "bond_order": 0.47, "charge": -0.87, "hydrogen_bonds_accepted": 2}, {"atoms": "Si8–H27", "group": "H", "length_ang": 1.492, "bond_order": 0.9, "charge": -0.18}]}], "barrier": {"at_25_C_kJ_per_mol": {"ωB97M-V": 122.1, "PBE0-D3(BJ)": 131.4, "r²SCAN-D4": 130.7, "LC-ωPBE-D3(BJ)": 151.3, "ωB97M-V in C-PCM": 117.2}, "range_over_the_methods_kJ_per_mol": 34.1, "that_range_as_percent_of_ωB97M-V's_barrier": 28, "by_ωB97M-V_it_runs": "from the separate reactants to held point 1", "its_parts_by_ωB97M-V_kJ_per_mol": {"energy_in_a_vacuum": 1.4, "the_continuum": 50.9, "zero_point_energy": 7.6, "thermal_enthalpy": -2.4, "minus_T_times_entropy": 64.6}}, "rates": [{"celsius": 25, "barrier_by_ωB97M-V_kJ_per_mol": 122.1, "log10_of_the_rate_per_second_with_1_mol_per_L_of_etchant_with_its_parts_together": {"ωB97M-V": -8.6, "PBE0-D3(BJ)": -10.2, "r²SCAN-D4": -10.1, "LC-ωPBE-D3(BJ)": -13.7, "ωB97M-V in C-PCM": -7.7}}, {"celsius": 80, "barrier_by_ωB97M-V_kJ_per_mol": 134.1, "log10_of_the_rate_per_second_with_1_mol_per_L_of_etchant_with_its_parts_together": {"ωB97M-V": -7.0, "PBE0-D3(BJ)": -8.3, "r²SCAN-D4": -8.2, "LC-ωPBE-D3(BJ)": -11.2, "ωB97M-V in C-PCM": -6.3}}], "net_reaction": {"about": "That bond's reaction with the neutral reagent, between separate molecules in the continuum with no explicit water, each at 1 mol/L but for water, which is pure. Against eight measured equilibria, ωB97M-V's net reactions are 28 kJ/mol (109%) too favourable for the four in which HF replaces a borate's OH, and 6 (47%) off on average for the rest. Against the NBS tables (Wagman et al., J. Phys. Chem. Ref. Data 11, Suppl. 2, 1982), ωB97M-V in SMD hydrates a lone HF 14 kJ/mol (43%) too weakly, and a water 4 kJ/mol (16%) too strongly, which by itself makes the side with HF too high.", "smiles": "F + [SiH2]1[SiH]2[SiH2][SiH]3[SiH2][SiH]1[SiH2][SiH]([SiH2]2)[SiH2]3 >> F[SiH]1[SiH2][SiH]2[SiH2][SiH]([SiH3])[SiH2][SiH]([SiH2]1)[SiH2]2", "free_energy_at_25_C_kJ_per_mol": {"ωB97M-V": -56.3, "PBE0-D3(BJ)": -34.9, "r²SCAN-D4": -51.8, "LC-ωPBE-D3(BJ)": -38.6, "CCSD(T)": -46.2, "ωB97M-V in C-PCM": -55.8}, "energy_without_thermal_terms_by_ωB97M-V_kJ_per_mol": -82.7}, "other_saddles_or_held_points": {"about": "These are the structures' own B3LYP-D4 energies, with no thermal terms, above the reactants' complex. None is on the paths above.", "list": [{"between": ["intermediate 1", "an adduct"], "is_a_saddle": false, "energy_kJ_per_mol": 106.3, "changing_bonds_ang": ["Si–Si 4.62"]}, {"between": ["an intermediate with the bond broken and a new group on the centre", "an adduct"], "is_a_saddle": true, "energy_kJ_per_mol": 110.3, "changing_bonds_ang": ["Si–Si 4.44", "Si–O 3.29"]}]}, "starts_in_the_search": 9125, "doubts": ["Some of these results are doubtful; see the notes after them."], "series": ["A bond at a corner of a ten-atom cage cut from silicon and capped with H, as on a (111) face, in which what changes is the centre's groups", "Si–Si bonds of a centre with H in cages cut from silicon, in which what changes is the site", "MH–M′ in a ten-atom cage, as on a (111) face, in which what changes is the elements", "SiH–Si at a corner of a ten-atom cage cut from silicon and capped with H, as on a (111) face with each etchant"], "notes_on_the_results": {"doubts": ["The highest point of the climb is held point 1, and no saddle, so the barrier is only a rough one."]}, "run_times": ["search by a learned potential (OrbMol-v2) plus a model of solvation (41 atoms): 859 s on 32 vCPUs (Intel Xeon).", "convergence of saddles, with the descents to their ends, by B3LYP-D4 in C-PCM water, in PySCF, 7 runs (41 atoms): 1,985 to 13,369 s each on 32 vCPUs (AMD EPYC, Intel Xeon).", "relaxation of the lowest candidates by B3LYP-D4 in C-PCM water, in PySCF, 3 runs (41 atoms): 1,246 to 1,738 s each on 32 vCPUs (AMD EPYC).", "vibrations by B3LYP-D4 in C-PCM water, in PySCF, 14 runs (26 to 41 atoms): 543 to 3,790 s each on 32 vCPUs (AMD EPYC, Intel Xeon).", "def2-TZVPD single points in PySCF, in four functionals in SMD water, and in ωB97M-V also in C-PCM and a vacuum, 6 runs (41 atoms): 897 to 1,483 s each on 16 vCPUs (AMD EPYC, Intel Xeon).", "search by a learned potential (OrbMol-v2) plus a model of solvation, 3 runs (15 to 28 atoms): 37 to 397 s each on 16 vCPUs (AMD EPYC).", "relaxation of the lowest candidates by B3LYP-D4 in C-PCM water, in PySCF, 2 runs (26 to 28 atoms): 52 to 482 s each on 16 vCPUs (AMD EPYC).", "relaxation of the lowest candidates by B3LYP-D4 in C-PCM water, in PySCF, 2 runs (2 to 15 atoms): 12 to 152 s each on 4 vCPUs (AMD EPYC).", "vibrations by B3LYP-D4 in C-PCM water, in PySCF, 2 runs (2 to 15 atoms): 7 to 250 s each on 4 vCPUs (AMD EPYC).", "search by a learned potential (OrbMol-v2) plus a model of solvation (2 atoms): 11 s on 4 vCPUs (AMD EPYC).", "def2-TZVPD single points in PySCF, in four functionals in SMD water, and in ωB97M-V also in C-PCM and a vacuum, 3 runs (2 to 26 atoms): 11 to 874 s each on 4 vCPUs (AMD EPYC).", "def2-TZVPD single points in PySCF, in four functionals in SMD water, and in ωB97M-V also in C-PCM and a vacuum (28 atoms): 506 s on 8 vCPUs (AMD EPYC)."]}